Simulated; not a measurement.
{"formula": "Ca3Ag2InAl6", "space_group": "R-3m", "property": "orbital make-up of the electronic states", "method": {"name": "r²SCAN, with Löwdin's projections of the states", "program": "our DFT code", "known_error": "In our tests on 61 crystals, our DFT code and VASP agreed within 0.05 eV on a centre and 1 point on a share nine times in ten, but another choice of orbitals often changes a share by 10 to 60% of itself, and typically moves a centre by 0.1 eV, or by 0.3 for an early metal's d and 0.7 for a metal's p."}, "notes": ["Our DFT code projects the states on free atoms' orbitals, made orthogonal by Löwdin's method, and our own script averages over energy, so counts and shares are approximate.", "A shell's centre is the mean energy of the middle 80% of its filled states, over all its element's atoms, and its marks are the means around their 10% and 90% points. Its count includes its share of the bonds, so a formally empty shell has one too.", "Energies are from the Fermi level, and states are counted down to −12 eV, or −17 for In 5s, In 5p and Al 3p. A shell may have gaps between its marks, so its centre is a mean and needn't be a level. Weight in a distant band can pull a mark far out, and the centre too.", "Densities of states are of both spins, and are converged to about 5%, except beside narrow peaks and in dips. Those at the Fermi level are averaged over about 0.1 eV, so beside a steep edge they take in its tail.", "The rest of the states lies in shells that aren't named, such as most elements' outer s, or in no orbital, as between the atoms. Most metals' empty p shells aren't projected on, so their neighbours' counts and shares take in part of that weight.", "The empty d shell of Ca is projected on for the shares, and not for the counts.", "The d shell of Ca is wide enough to take in part of the neighbours' states, so its weight at the Fermi level can be too high.", "These states are calculated without spin–orbit coupling, which would split In 5p."], "structure": {"cell": {"a": 5.637, "c": 27.24}, "sites": [["Ca", "3a", 0, 0, 0], ["Ca", "6c", 0, 0, 0.1422], ["Ag", "6c", 0, 0, 0.3363], ["In", "3b", 0, 0, 0.5], ["Al", "18h", 0.1618, 0.8382, 0.2536]], "relaxed_in": "r²SCAN", "starting_structure": "a calculated one, made by putting other elements into a structure from the Materials Project or the Crystallography Open Database and relaxing it with the learned potential PET-OMat"}, "values": {"filled_shells": {"Ag 4d": {"electrons_per_atom": 9.8, "centre_eV": -5.8, "lower_mark_eV": -6.7, "upper_mark_eV": -4.7}, "In 5s": {"electrons_per_atom": 1.2, "centre_eV": -5.91, "lower_mark_eV": -8.8, "upper_mark_eV": -1.5}, "In 5p": {"electrons_per_atom": 2.6, "centre_eV": -3.01, "lower_mark_eV": -7.0, "upper_mark_eV": -0.7}, "Al 3p": {"electrons_per_atom": 2.6, "centre_eV": -3.02, "lower_mark_eV": -7.1, "upper_mark_eV": -0.6}}, "states_at_the_fermi_level_per_eV_per_atom": 0.38, "mean_states_per_eV_per_atom_in_ranges_from_the_fermi_level": {"−1.5 to 0 eV": 0.41, "−0.3 to 0 eV": 0.37, "0 to 0.3 eV": 0.38, "0 to 1.5 eV": 0.32}, "shares_at_the_fermi_level_percent": {"Al 3p": 46, "Ca 3d": 27, "In 5p": 5, "Ag 4d": 2, "In 5s": 1, "the rest": 18}, "states_at_the_fermi_level_per_eV_per_atom_of_its_element": {"Ca 3d": 0.42, "Ag 4d": 0.046, "In 5s": 0.065, "In 5p": 0.25, "Al 3p": 0.35}}, "ground_state": {"method": "r²SCAN", "program": "our DFT code", "energy_above_hull_meV_per_atom": 30, "magnetic_order": "none"}, "notes_on_the_results": {"notes": ["Within 1.5 eV of the Fermi level the density of states, per eV and atom and averaged over about 0.1 eV, is highest (0.46) at −1.05 eV. Within 1.5 eV of the Fermi level it is lowest (0.26) at +0.95 eV."]}, "run_times": {"this_property": ["Our DFT code, r²SCAN single point with density of states, 2 runs (12 atoms, 8×8×8 k-mesh, 14×14×14 k-mesh for the density of states): 28 to 30 s each on 16 vCPUs (AMD EPYC).", "Of these, the runs added for the analysis of the shells (methods run: r²SCAN) used 8.0 vCPU-minutes.", "Of these, the runs added for the analysis of the Fermi level (methods run: r²SCAN) used 7.5 vCPU-minutes.", "A calculation may also rest on runs that weren't added for it."]}}